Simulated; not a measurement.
{"formula": "C5H10N2O8Zn", "space_group": "P-1", "property": "relaxed structure and formation energy", "method": {"name": "r²SCAN+rVV10", "program": "dft", "known_error": "On molecular and organic crystals with hydrogen in our tests, none with a Hubbard U, it put 14 formation energies 0.1 eV per atom below their measured enthalpies, and made volumes 5% too small, on average. Its competing phases and elements may have used any of our builds. Put on one zero, their energies agreed within 0.13 meV per atom in nine of ten, but about one magnetic run in fifty ended in another state."}, "notes": ["The hull is built from a list of measured and predicted phases of these elements, in the same method. Most of those were relaxed by a learned potential and then loosely by DFT, which in a few left the potential's cell as it was.", "The formation energy leaves out zero-point energy, which matters with so much hydrogen, and in our tests those of compounds rich in N–H bonds lay 0.06 to 0.19 eV per atom below their measured enthalpies.", "The cohesive energy is relative to free atoms, and not to free molecules.", "An organic compound can lie far above the hull and still keep, since its bonds change only over high barriers.", "The groups are judged by their atoms' distances, and leave out bonds to metals.", "A label such as N1 counts that element's sites, in the structure's order.", "The formation energy is relative to N₂ molecules, H₂ molecules, hcp Zn, graphite and O₂ molecules.", "Our list of phases has no other structure of this formula, so none was compared.", "In a crystal of molecules, the gap in r²SCAN+rVV10 was typically 35 to 45% narrower than by G₀W₀ in our tests."], "values": {"formation_energy_eV_per_atom": -0.844, "energy_above_hull_meV_per_atom": 120, "cohesive_energy_eV_per_atom": 4.53, "band_gap_eV": 4.06, "gap_is_direct": false, "least_direct_gap_eV": 4.07, "density_g_per_cm3": 2.02, "volume_Å3_per_atom": 9.21, "magnetic_order": "none", "covalent_groups_of_non_metals_per_formula_unit": {"C5H2N2O4": 1, "H2O": 4}, "dimensions_of_bonding": 0, "is_polar": false, "nearest_neighbours_Å": {"H–O": 0.98, "N–H": 1.03, "H–C": 1.08, "C–O": 1.24, "N–N": 1.32, "N–C": 1.34, "Zn–O": 2.03}, "neighbours": {"N1": "1 N at 1.32 Å, 1 C at 1.34 Å (N–N–C 106°) and 1 Zn at 2.16 Å", "N2": "1 H at 1.03 Å, 1 N at 1.32 Å and 1 C at 1.35 Å (N–N–C 112°)", "H1, H3, H6, H9 and H10": "1 O at 0.98 to 0.99 Å, facing 1 O at 1.68 to 1.74 Å (O–H···O 167 to 178°)", "H2, H5 and H7": "1 O at 0.98 Å, facing 1 O at 1.75 to 1.81 Å (O–H···O 158 to 165°)", "H4": "1 C at 1.08 Å", "H8": "1 N at 1.03 Å, facing 1 O at 1.75 Å (N–H···O 156°)", "Zn": "5 O at 2.03 to 2.15 Å and 1 N at 2.16 Å [ZnO₅N octahedron, angles 76 to 97°]", "C1 and C2": "1 N at 1.34 to 1.35 Å and 2 C at 1.39 to 1.48 Å", "C3": "1 H at 1.08 Å and 2 C at 1.39 and 1.40 Å (C–C–C 104°)", "C4 and C5": "2 O at 1.24 to 1.29 Å (124° apart) and 1 C at 1.48 Å", "O1, O6 and O7": "1 C at 1.24 to 1.27 Å", "O2": "1 C at 1.29 Å and 1 Zn at 2.15 Å (C–O–Zn 116°)", "O3, O4, O5 and O8": "2 H at 0.98 to 0.99 Å (104 to 109° apart) and 1 Zn at 2.03 to 2.14 Å"}, "lowest_mixture_of_other_formulas": [{"formula": "(NH4)4(CO3)(HCO3)2·H2O", "space_group": "Fmm2", "share_of_atoms": 0.712, "formation_energy_eV_per_atom": -0.915, "structure_is_from": "the Materials Project"}, {"formula": "ZnCO3", "space_group": "R-3c", "share_of_atoms": 0.192, "formation_energy_eV_per_atom": -1.623, "structure_is_from": "the Materials Project"}, {"formula": "C", "share_of_atoms": 0.096}], "energy_above_that_mixture_meV_per_atom": 120}, "measured": ["Measured at an unlisted temperature: a = 6.148 Å, b = 7.726 Å, c = 10.852 Å, α = 87.17°, β = 80.71° and γ = 77.90° (Xie et al., Acta Crystallographica E, 2006; COD 2211000). The relaxed volume is 3.7% smaller. In the measured cell, the relaxed fractional coordinates put every atom but H within 0.08 Å of its measured place, and every H within 0.31 Å. A measured place of H is often rough, above all where it was found with X-rays, which hardly see H and put it too near the atom that it is bonded to.", "Measured: volume 9.56 Å³/atom (293 K, diffraction)."], "structure": {"cell": {"a": 6.071, "b": 7.546, "c": 10.811, "alpha": 86.37, "beta": 80.17, "gamma": 78.97}, "sites": [["N", "2i", 0.1368, 0.2159, 0.3369], ["N", "2i", 0.2367, 0.1577, 0.4351], ["H", "2i", 0.1069, 0.9249, 0.1441], ["H", "2i", 0.1843, 0.257, 0.8913], ["H", "2i", 0.1711, 0.6018, 0.1957], ["H", "2i", 0.2569, 0.6402, 0.4236], ["H", "2i", 0.2346, 0.4428, 0.9175], ["H", "2i", 0.2823, 0.9474, 0.0188], ["H", "2i", 0.3218, 0.7638, 0.8719], ["H", "2i", 0.3986, 0.0827, 0.4208], ["H", "2i", 0.4108, 0.4994, 0.2195], ["H", "2i", 0.3963, 0.9376, 0.8056], ["Zn", "2i", 0.2241, 0.2592, 0.1365], ["C", "2i", 0.0724, 0.6963, 0.6168], ["C", "2i", 0.0984, 0.2052, 0.5447], ["C", "2i", 0.1055, 0.6993, 0.4856], ["C", "2i", 0.1749, 0.1517, 0.6665], ["C", "2i", 0.2234, 0.6176, 0.7076], ["O", "2i", 0.0481, 0.2175, 0.7645], ["O", "2i", 0.136, 0.6402, 0.8245], ["O", "2i", 0.1894, 0.0094, 0.0923], ["O", "2i", 0.2544, 0.3169, 0.9479], ["O", "2i", 0.299, 0.5087, 0.1612], ["O", "2i", 0.3589, 0.0424, 0.6665], ["O", "2i", 0.4203, 0.5405, 0.6699], ["O", "2i", 0.4208, 0.8511, 0.8775]], "relaxed_in": "r²SCAN+rVV10", "before_relaxation": {"source": "a measured one from the Crystallography Open Database", "space_group": "P-1", "cell": {"a": 6.148, "b": 7.726, "c": 10.852, "alpha": 87.17, "beta": 80.71, "gamma": 77.9}, "sites": [["N", "2i", 0.138, 0.2218, 0.3379], ["N", "2i", 0.2371, 0.1609, 0.4364], ["H", "2i", 0.1284, 0.9533, 0.1533], ["H", "2i", 0.1829, 0.2648, 0.9043], ["H", "2i", 0.1902, 0.5959, 0.186], ["H", "2i", 0.2327, 0.6535, 0.4311], ["H", "2i", 0.2361, 0.4239, 0.9275], ["H", "2i", 0.2721, 0.9449, 0.0383], ["H", "2i", 0.3499, 0.767, 0.8706], ["H", "2i", 0.3731, 0.1016, 0.4315], ["H", "2i", 0.396, 0.4928, 0.2112], ["H", "2i", 0.4235, 0.9131, 0.8107], ["Zn", "2i", 0.221, 0.2617, 0.1395], ["C", "2i", 0.0692, 0.6939, 0.6155], ["C", "2i", 0.0971, 0.2041, 0.5451], ["C", "2i", 0.1031, 0.7016, 0.4853], ["C", "2i", 0.1726, 0.1455, 0.667], ["C", "2i", 0.2195, 0.614, 0.7067], ["O", "2i", 0.0453, 0.2081, 0.7644], ["O", "2i", 0.1328, 0.6378, 0.8226], ["O", "2i", 0.1966, 0.0116, 0.0969], ["O", "2i", 0.2445, 0.3168, 0.952], ["O", "2i", 0.2958, 0.5079, 0.1639], ["O", "2i", 0.3539, 0.0376, 0.6651], ["O", "2i", 0.4125, 0.5374, 0.6701], ["O", "2i", 0.4246, 0.8467, 0.8756]]}}, "notes_on_the_results": {"notes": ["DFT reaches this structure both by itself and after a learned potential has taken the relaxation's first steps. No distortion of lower symmetry was looked for, except any that an order of spins or orbitals brings, so the crystal may be unstable against one.", "The strongest bonds, judged by their lengths, form separate ZnC₅O₈N₂H₁₀ groups, and the shortest contact between those is H–O at 1.68 Å. Between atoms other than H it is O–O at 2.66 Å.", "The relaxed crystal is itself among the listed phases, and the Materials Project or the COD lists a sample in its space group.", "No moments survive from a start with parallel spins.", "The band gap is indirect, from the zone-boundary point k = (0.5, 0.5, 0) to the zone-boundary point k = (0.5, 0.5, 0.5). At their nearest, the two edges' k-points lie 0.30 Å⁻¹ apart. The least direct gap lies at the zone-boundary point k = (0.5, 0.5, 0). Here k is in the reciprocal axes of the conventional cell."]}, "run_times": {"relaxation_and_ground_state": ["The learned potential PET-MAD, first guess at the structure, which DFT may not use (52 atoms): 26 s on 4 vCPUs (AMD EPYC).", "r²SCAN+rVV10 single point, 2 runs (52 atoms, 18 k-points, spin-polarised): 8 to 22 s each on 16 vCPUs (Intel Xeon).", "r²SCAN+rVV10 relaxation, 4 runs (52 atoms): from 17 s (18 k-points, 9 steps) to 32 s (90 k-points, 2 steps) on 16 vCPUs, summing to 1.7 min.", "r²SCAN+rVV10 single point with band energies, 3 runs (52 atoms, 24 k-points): from 20 s (bands at 45 k-points) to 57 s (bands at 111 k-points) on 16 vCPUs (Intel Xeon), summing to 1.7 min.", "Together these used 64 vCPU-minutes."]}}